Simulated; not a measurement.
{"formula": "LiH", "space_group": "Fm-3m", "property": "sound speeds, the Debye temperature, and rough estimates of the thermal conductivity", "method": {"name": "Christoffel's equation for sound, starting from the crystal as relaxed in revPBE+D3", "program": "dft", "run_in": "revPBE+D3", "by_quantity": ["Debye temperature, longitudinal speed of sound, transverse speed of sound: revPBE+D3, from the elastic constants"], "in_general": "The elastic constants, from strained cells in the ground state's own method, give the speeds and the Debye temperature. Cahill's model gives the conductivity of a glass, and Slack's formula a rough one for the crystal, with no scattering calculated and the anharmonicity guessed from Poisson's ratio. In our test on 51 measured crystals, with r²SCAN's elastic constants, Slack's was typically off by a factor of 2.6, either way. The ground state's own program gives the stresses. Our own scripts fit the elastic constants to them, and apply the published formulas."}, "structure": {"cell": {"a": 3.798}, "sites": [["Li", "4a", 0, 0, 0], ["H", "4b", 0.5, 0.5, 0.5]], "relaxed_in": "revPBE+D3", "starting_structure": "a measured one, of the deuterated compound, from the Crystallography Open Database"}, "values": {"longitudinal_sound_speed_of_a_polycrystal_in_km/s": 11.18, "shear_sound_speed_of_a_polycrystal_in_km/s": 7.78, "Debye_mean_of_the_sound_speeds_in_km/s": 8.45, "highest_sound_speed_in_any_direction_in_km/s": 11.33, "lowest_sound_speed_in_any_direction_in_km/s": 7.67, "acoustic_impedance_of_a_polycrystal_in_MRayl": 10.8, "Debye_temperature_from_the_elastic_constants_in_K": 1325, "least_lattice_thermal_conductivity_at_300_K_by_Cahill's_model_in_W/(m_K)": 1.98, "lattice_thermal_conductivity_at_300_K_by_Slack's_formula_in_W/(m_K)": 190.8}, "notes_on_the_results": {"notes": ["Sound, from the elastic constants by the DFT code's revPBE+D3: in a polycrystal 11.18 km/s lengthwise and 7.78 in shear, from a bulk modulus of 42.7 GPa, a shear modulus of 58.3 GPa and a density of 0.96 g/cm³. Its acoustic impedance is 10.8 MRayl.", "The three waves' speeds in km/s are 11.33, 7.67 and 7.67 along a. Over all directions they range from 7.67 to 11.33.", "Debye temperature: 1325 K, from a mean speed of 8.45 km/s, which is over the single crystal's directions and weights the slowest waves most.", "Cahill's model gives 1.98 W/(m K) at 300 K for the conductivity that its lattice would have as a glass, which is roughly the least that it could have.", "Slack's formula gives 190 W/(m K) at 300 K, for 2 atoms in the primitive cell and a Grüneisen parameter of 0.81, which is only guessed from Poisson's ratio, 0.03. No scattering of phonons was calculated."]}, "run_times": {"this_calculation": ["revPBE+D3 relaxation in a fixed cell for the elastic constants, 2 runs (2 atoms, 11×11×11 k-mesh, 1 step): 1 s each on 4 vCPUs (Intel Xeon)."]}}